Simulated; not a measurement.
{"step": "SiFI2* → SiI2* + F*", "face": "Ti₅Si₃(0001)", "about": "Part of a network of reactions for the thermal atomic layer deposition of Ti5Si3 on itself. The slab was cut from the crystal at rev-vdW-DF2's lattice (a = 7.444, c = 5.105 Å), and is 7.7 Å thick, with its lowest 53% of atoms held and Si and Ti outermost. In rev-vdW-DF2 it had the lowest surface energy of 13 endings of 3 low-index faces that aren't polar, each in its smallest cell, at chemical potentials midway between those of the film's equilibria with its two neighbouring solids. It's a magnet in rev-vdW-DF2, with up to 0.3 μB on an atom, and the learned potentials that proposed its structures take no spin. In rev-vdW-DF2's tests of this slab with Cl, CO and an adatom, a finer k-mesh than the energies' moved an energy of adsorption by up to 0.005 eV (0.2%), and more held layers by 0.08 eV (3.8%), where the percentages are of those energies' mean size. The moments lie in the slab's held underside, and the calculated crystal has none. They vary by a few μB a cell with the method and the k-mesh, at little cost in energy. r²SCAN+rVV10 would make the clean slab a stronger magnet, and 10 meV an atom lower than without spin, but that state isn't used.", "method": "Plane-wave PAW DFT in our DFT code. rev-vdW-DF2 made the structures and vibrations, from starts that learned potentials proposed, and r²SCAN+rVV10, optB88-vdW and RPBE are single points on those structures. optB88-vdW is close kin to rev-vdW-DF2, so their agreement shows little, and RPBE has no dispersion, so it binds large fragments too weakly. A star marks what is adsorbed. Each fragment is alone in its cell on a clean face, where a film that grows is crowded and rough. Energies are electronic, with no zero-point energy unless they say so. The slab is Ti54Si36, with its lowest 48 atoms held, in a cell of 1.44 nm² by 25 Å, with a dipole correction. Its k-mesh is 2×2 shifted for structures and 3×3 shifted for energies, which are extrapolated from a Gaussian smearing of 0.2 eV. Each energy had a search for lower electronic states. rev-vdW-DF2's also tested for a magnet, and the other methods have spin only where it found one. Wavenumbers are with the slab held still, so by the reduced mass the stretch of a bond to one of its atoms is too low, by up to about half where that atom is much the lighter. Reactants and products are each at their lowest found, and apart, from runs that aren't among those timed here. Atoms count as bonded within 1.22 times the sum of their covalent radii plus 0.1 Å, and hollows of different stacking aren't told apart.", "search": "The learned potential PET-MAD began 18 scans and 40 guesses with the bonds half made, and refined the lowest, which it also tried at 24 other places. Another learned potential climbed from 32 copies of the lowest tops. DFT tried 2 of the lowest paths, and a lower one may exist. Moves between sites and conformers are taken to be faster than the step. One calculator jumped between all these structures, which is the likely cause of any warning on its trajectory's energy.", "known_errors": ["Against 15 barriers of small molecules on Ru, Rh, Ir and NiAl, derived from measurements (three are those of functionals that match molecular beams, one of them RPBE), the mean absolute error was 0.41 eV (46% of the mean size) in rev-vdW-DF2, 0.50 (55%) in r²SCAN+rVV10, 0.35 (39%) in optB88-vdW and 0.16 (18%) in RPBE. On average rev-vdW-DF2 put the 7 from the gas 0.56 eV (77%) too low, the 5 splittings on the surface 0.29 eV (31%) too low and the 3 recombinations 0.28 eV (22%) too high. In rev-vdW-DF2, 29 differences between them of over 0.2 eV (0.87 on average) were 58% off, and 86% had the right sign. So rev-vdW-DF2 missed our pass mark (0.2 eV and 25%, with differences under 50% off and 85% right in sign). RPBE met it. Trends between faces are barely tested. No measured case had a halogen, a precursor or a large ligand, or was on Mo or a silicide.", "A random 162 steps were searched again on PET-MAD alone, about three times as hard and from another seed. In rev-vdW-DF2 its top was over 0.1 eV lower (about 14% of a typical barrier) in 24, and that much higher in 11. Only 10 of the lower ones were converged saddles that lead to the products, and those were at most 0.5 eV lower.", "As a test of the program alone, VASP made r²SCAN+rVV10 single points on the same structures for 1099 steps of smaller fragments without spin. Its barriers differed from our DFT code's by a mean 0.004 eV (0.6% of their mean size), and by at most 0.03."], "outcome": "The top is a saddle that was converged on DFT's forces, with a negative curvature along its mode. DFT relaxations from its two sides gave the structures before and after it. Those could stop at 0.05 eV/Å, so either may be a shelf and no true minimum.", "top_above_the_reactants_eV": {"rev-vdW-DF2": 0.67, "r²SCAN+rVV10": 0.83, "optB88-vdW": 0.65, "RPBE": 0.68, "range": "0.18 eV, 25% of their mean size (0.18 eV without RPBE)"}, "reaction_energy_eV": {"rev-vdW-DF2": -1.24, "r²SCAN+rVV10": -1.24, "optB88-vdW": -1.24, "RPBE": -1.04, "range": "0.20 eV, 17% of their mean size (0.00 eV without RPBE)", "signs": "agree"}, "rates": {"about": "By transition-state theory, at kT/h over the highest in free energy of the top and the two sides, with no tunnelling, diffusion or count of equivalent paths. Where two fragments meet, a constant is per site, and is to be multiplied by both coverages. The adsorbate's atoms vibrate harmonically on a rigid slab, with imaginary modes and those under 50 cm⁻¹ raised to that, which understates the entropy of what is loosely bound.", "°C": [200, 300, 400], "forward": {"rev-vdW-DF2_zero_point_change_to_the_top_eV": -0.02, "rev-vdW-DF2_prefactor_over_the_top_at_300_°C_per_s": "5.1e+12", "log10_rate_constant_per_s": {"rev-vdW-DF2": [5.8, 7.0, 7.9], "r²SCAN+rVV10": [4.1, 5.6, 6.7], "optB88-vdW": [6.0, 7.2, 8.0], "RPBE": [5.7, 6.9, 7.8], "range": [1.9, 1.6, 1.3], "range_without_RPBE": [1.9, 1.6, 1.3]}}, "backward": {"rev-vdW-DF2_zero_point_change_to_the_top_eV": -0.01, "rev-vdW-DF2_prefactor_over_the_top_at_300_°C_per_s": "7.9e+12", "log10_rate_constant_per_s": {"rev-vdW-DF2": [-7.4, -3.8, -1.3], "r²SCAN+rVV10": [-9.1, -5.2, -2.5], "optB88-vdW": [-7.2, -3.7, -1.2], "RPBE": [-5.3, -2.1, 0.1], "range": [3.8, 3.1, 2.6], "range_without_RPBE": [1.9, 1.5, 1.3]}}}, "in_rev-vdW-DF2": {"apart": {"SiFI2*": "F to 1 Ti; Si to 3 Ti; I to 1 Ti (×2)", "F*": "F to 3 Ti", "SiI2*": "I to 1 Ti (×2); Si to 3 Ti"}, "along_the_path": {"before": {"eV_against_the_top_on_the_structures_mesh": -0.67, "parting_F1–Si2_Å": 1.68, "bonded": "F to 1 Ti; Si to 3 Ti; I to 1 Ti (×2)"}, "top": {"eV_against_the_top_on_the_structures_mesh": 0.0, "parting_F1–Si2_Å": 2.87, "bonded": "F to 1 Ti; Si to 3 Ti; I to 1 Ti (×2)"}, "after": {"eV_against_the_top_on_the_structures_mesh": -0.01, "parting_F1–Si2_Å": 2.99, "bonded": "F to 1 Ti; Si to 3 Ti; I to 1 Ti (×2)"}}, "at_the_top": {"bonds_to_the_slab_Å": {"F1–Ti(s)": [1.82], "Si2–Ti(s)": [2.54, 2.54, 2.56], "I3–Ti(s)": [3.0], "I4–Ti(s)": [3.0]}, "own_bonds_Å": {"Si2–I3": 2.56, "Si2–I4": 2.56}, "bader_charge_e": -1.35, "bader_charges_e": {"F1": -0.66, "Si2": 0.1, "I3": -0.39, "I4": -0.39}, "work_function_eV": {"clean": 4.54, "with_it": 4.71}, "d_band_centre_of_the_bonded_atoms_when_clean_eV": 0.95, "moment_of_the_cell_μB": {"clean": 2.07, "with_it": 1.56}, "largest_move_of_a_slab_atom_Å": 0.51, "wavenumbers_cm-1": "31 33 46 57 77 88 102 112 225 291 318 521", "structure_Å": "F1 0.00 0.00 1.99; Si2 -2.47 -1.43 1.62; I3 -4.33 -0.17 2.84; I4 -2.31 -3.67 2.84; Ti(s) -0.57 -0.33 0.29; Ti(s) -2.30 -3.26 -0.13; Ti(s) -3.97 -0.36 -0.13"}}, "doubts": ["Some of these results are doubtful; see the notes after them."], "notes_on_the_results": {"doubts": ["SiFI2* has no spin in r²SCAN+rVV10, which would make the slab a stronger magnet. Its energy includes rev-vdW-DF2's change with spin less the clean slab's, of -0.01 eV.", "SiFI2* had the program's warning on its electronic state: unconfirmed state.", "F* has no spin in r²SCAN+rVV10, which would make the slab a stronger magnet. Its energy includes rev-vdW-DF2's change with spin less the clean slab's, of -0.04 eV.", "F* had the program's warning on its electronic state: changed order, unconfirmed state.", "SiI2* has no spin in r²SCAN+rVV10, which would make the slab a stronger magnet. Its energy includes rev-vdW-DF2's change with spin less the clean slab's, of -0.01 eV.", "SiI2* had the program's warning on its electronic state: unconfirmed state.", "On a rigid slab the saddle has no imaginary mode, so its lowest one is left out of the rates.", "The top has no spin in r²SCAN+rVV10, which would make the slab a stronger magnet. Its energy includes rev-vdW-DF2's change with spin less the clean slab's, of 0.00 eV.", "The top had the program's warning on its electronic state: unconfirmed state."]}, "run_times": ["a search for a fragment's poses with the learned potential PET-MAD (94 atoms): 475 s on 16 vCPUs (AMD EPYC).", "a search for a step's saddles with the learned potential PET-MAD (94 atoms): 1,487 s on 16 vCPUs (AMD EPYC).", "rev-vdW-DF2 search for a saddle and its ends in our DFT code, with the learned potential PET-MAD choosing the steps, 3 runs (94 atoms): 2,264 to 11,990 s each on 16 vCPUs (AMD EPYC, Intel Xeon).", "rev-vdW-DF2 relaxation of a slab in our DFT code (90 atoms): 360 s on 16 vCPUs (AMD EPYC).", "rev-vdW-DF2 single point on a slab in our DFT code, with a search for lower electronic states, 5 runs (90 to 94 atoms): 38 to 9,352 s each on 16 vCPUs (AMD EPYC, Intel Xeon).", "r²SCAN+rVV10 single point on a slab in our DFT code, with a search for lower electronic states, 2 runs (90 to 94 atoms): 302 to 334 s each on 16 vCPUs (Intel Xeon).", "optB88-vdW single point on a slab in our DFT code, with a search for lower electronic states, 2 runs (90 to 94 atoms): 889 to 5,800 s each on 16 vCPUs (AMD EPYC, Intel Xeon).", "RPBE single point on a slab in our DFT code, with a search for lower electronic states, 2 runs (90 to 94 atoms): 1,175 to 2,005 s each on 16 vCPUs (AMD EPYC, Intel Xeon).", "searches for saddles and their ends with a learned potential, and not DFT (94 atoms): 23 s on one shared H100.", "rev-vdW-DF2 relaxation of a held top in our DFT code, with the learned potential PET-MAD choosing the steps (94 atoms): 1,043 s on 16 vCPUs (Intel Xeon).", "rev-vdW-DF2 force constants of an adsorbate by finite differences in our DFT code (94 atoms): 1,598 s on 16 vCPUs (Intel Xeon)."]}